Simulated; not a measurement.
{"formula": "BaPtTe", "space_group": "P6_3/mmc", "property": "phonon spectrum", "method": {"name": "harmonic phonons by finite displacements in r²SCAN+rVV10", "program": "The DFT code for the forces and phonopy 4.13 for the interpolation, with our own scripts for the force constants and sums", "known_error": "In our tests on crystals that r²SCAN makes metals without moments, the entropy at 298 K was typically 2% from the measured one and at worst 13% too low (13 crystals), the highest optical frequency at Γ, without any longitudinal shift, typically 4% and at worst 14% (14), and the zone's boundary wasn't tested."}, "notes": ["The force constants are from frozen waves at 4 distinct wavevectors, on a superlattice that is at least 9 Å across.", "The electrons are smeared by 0.15 eV, which weakens any anomaly that comes from the Fermi surface.", "On a superlattice under 10 Å across the displacements may be off by 5% or more, since it has few of the long waves on which they rest.", "The sums over the modes are given whether or not the crystal survives to each temperature, and leave out anharmonicity, thermal expansion and the electrons' part.", "The k-points can move a metal's low modes far: in our tests a denser mesh raised one by half in one metal, and made a large imaginary one real in another.", "An instability that the Fermi surface causes between the calculated wavevectors could be missed, as could a weak one to a uniform strain.", "The Debye temperature is that of a Debye spectrum with the same mean frequency, and can lie far from the usual one, which rests on the sound waves.", "The dispersion's lines are in the reciprocal axes of the conventional cell, and run from Γ up to the wave that doubles the primitive cell. A point with * is interpolated, which is least sure for the lowest branches, and can make a real mode imaginary. On a superlattice under 10 Å across, a low mode with * can be off by half or more, as one was in our test of HfVGe.", "The values leave out spin–orbit coupling."], "caution": "Some of these results are doubtful; see the notes after them.", "values": {"has_imaginary_modes": false, "highest_frequency_cm-1": 173, "optical_frequencies_at_gamma_cm-1": [47, 47, 57, 57, 72, 72, 78, 78, 90, 117, 121, 133, 133, 135, 135], "frequencies_at_zone_boundary_cm-1": {"A": [31, 31, 31, 31, 48, 48, 68, 68, 76, 76, 76, 76, 131, 131, 134, 134, 134, 134], "M": [43, 43, 53, 59, 60, 73, 76, 80, 84, 87, 87, 88, 102, 114, 158, 159, 162, 169], "L": [48, 48, 58, 58, 68, 68, 78, 78, 78, 78, 89, 89, 109, 109, 161, 161, 164, 164]}, "dispersion_cm-1": {"(ζ, 0, 0)": {"ζ = 0": [0, 0, 0, 47, 47, 57, 57, 72, 72, 78, 78, 90, 117, 121, 133, 133, 135, 135], "ζ = 1/8*": [17, 20, 37, 47, 52, 58, 59, 68, 74, 77, 80, 95, 114, 115, 136, 137, 140, 141], "ζ = 1/4*": [31, 37, 49, 57, 60, 62, 65, 68, 76, 77, 86, 102, 104, 110, 146, 146, 150, 154], "ζ = 3/8*": [40, 46, 51, 54, 61, 72, 76, 77, 78, 79, 91, 98, 99, 112, 154, 155, 159, 165], "ζ = 1/2": [43, 43, 53, 59, 60, 73, 76, 80, 84, 87, 87, 88, 102, 114, 158, 159, 162, 169]}, "(ζ, ζ, 0)": {"ζ = 0": [0, 0, 0, 47, 47, 57, 57, 72, 72, 78, 78, 90, 117, 121, 133, 133, 135, 135], "ζ = 1/6*": [41, 42, 48, 57, 60, 62, 65, 71, 78, 80, 89, 101, 105, 107, 146, 150, 154, 158], "ζ = 1/4*": [45, 53, 55, 56, 62, 65, 74, 81, 82, 86, 93, 95, 102, 109, 155, 158, 163, 170], "ζ = 1/3*": [43, 58, 58, 59, 62, 62, 83, 83, 86, 89, 89, 91, 106, 106, 159, 159, 166, 173], "ζ = 1/2": [43, 43, 53, 59, 60, 73, 76, 80, 84, 87, 87, 88, 102, 114, 158, 159, 162, 169]}, "(0, 0, ζ)": {"ζ = 0": [0, 0, 0, 47, 47, 57, 57, 72, 72, 78, 78, 90, 117, 121, 133, 133, 135, 135], "ζ = 1/8*": [8, 8, 15, 46, 46, 57, 58, 73, 73, 77, 77, 87, 118, 123, 133, 133, 135, 135], "ζ = 1/4*": [16, 16, 28, 43, 43, 56, 60, 74, 74, 77, 77, 80, 123, 128, 133, 133, 135, 135], "ζ = 3/8*": [24, 24, 37, 37, 39, 53, 64, 74, 75, 75, 77, 77, 127, 131, 134, 134, 134, 134], "ζ = 1/2": [31, 31, 31, 31, 48, 48, 68, 68, 76, 76, 76, 76, 131, 131, 134, 134, 134, 134]}}, "density_of_states": {"bin_width_cm-1": 10, "percent_of_modes": [0, 0, 1, 3, 10, 11, 12, 13, 10, 8, 7, 4, 1, 2, 4, 10, 6, 1]}, "mean_frequency_cm-1": 91, "mean_frequency_by_element_cm-1": {"Ba": 86, "Pt": 70, "Te": 118}, "debye_temperature_of_the_mean_frequency_K": 175, "widest_gap_cm-1": 0, "zero_point_energy_meV_per_atom": 17.0, "vibrational_free_energy_meV_per_atom": {"50 K": 15, "100 K": 7, "200 K": -26, "298 K": -70, "600 K": -250, "1000 K": -549}, "vibrational_entropy_J_per_K_mol_atoms": {"50 K": 9.7, "100 K": 22.5, "200 K": 38.3, "298 K": 48.0, "600 K": 65.3, "1000 K": 78.0}, "isochoric_heat_capacity_J_per_K_mol_atoms": {"50 K": 14.8, "100 K": 21.3, "200 K": 23.9, "298 K": 24.5, "600 K": 24.8, "1000 K": 24.9}, "isochoric_specific_heat_at_298_K_J_per_g_K": 0.16, "mean_on_site_force_constant_N_per_m": {"Ba": 65, "Pt": 67, "Te": 120}, "rms_displacement_along_one_axis_at_298_K_Å": {"Ba": 0.102, "Pt": 0.107, "Te": 0.096}, "rms_displacement_along_one_axis_at_0_K_Å": {"Ba": 0.04, "Pt": 0.038, "Te": 0.038}, "rms_displacement_by_axis_at_298_K_Å": {"Ba": {"c": 0.096, "perpendicular to c": 0.105}, "Pt": {"c": 0.11, "perpendicular to c": 0.105}, "Te": {"c": 0.112, "perpendicular to c": 0.086}}}, "structure": {"cell": {"a": 4.65, "c": 9.181}, "sites": [["Ba", "2a", 0, 0, 0], ["Pt", "2c", "1/3", "2/3", 0.25], ["Te", "2d", "1/3", "2/3", 0.75]], "relaxed_in": "r²SCAN+rVV10", "starting_structure": "a calculated one from the Alexandria database"}, "ground_state": {"method": "r²SCAN+rVV10", "program": "dft", "energy_above_hull_meV_per_atom": 122, "magnetic_order": "none"}, "notes_on_the_results": {"notes": ["The zone's boundary is listed only where a wave doubles the cell. The softest mode there has 52% of its kinetic energy on Pt, 26% on Te and 22% on Ba, and moves the atoms mostly perpendicular to c. Pt moves furthest.", "The spectrum has no gap wider than 6 cm⁻¹.", "It's calculated as a metal, without LO–TO splitting, so if the real crystal has a gap, the top of each band of modes may be too low."]}, "run_times": {"this_property": ["r²SCAN+rVV10 single point (6 atoms, 648 k-points): 34 s on 4 vCPUs (Intel Xeon).", "r²SCAN+rVV10 single point, 15 runs: from 16 s (6 atoms, 648 k-points) to 1.8 min (12 atoms, 324 k-points) on 16 vCPUs, summing to 12 min.", "phonopy, phonon spectrum and thermal properties from given force constants (6 atoms): 1 s on 4 vCPUs (AMD EPYC).", "phonopy, phonon density of states from given force constants (6 atoms): 1 s on 4 vCPUs (AMD EPYC).", "phonopy, phonon dispersion from given force constants (6 atoms): 1 s on 4 vCPUs (AMD EPYC).", "Together these used 3.3 vCPU-hours."]}}